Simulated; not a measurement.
{"formula": "PdAu14Ga", "space_group": "Amm2", "property": "Bader charges", "method": {"name": "r²SCAN, with Bader's analysis of the density", "program": "our DFT code", "known_error": "In our tests on over 100 crystals, our DFT code's and VASP's mean charges of an element differed by 0.01 e in the median, and by about 0.3 e at most, in perchlorates, where our DFT code's match a calculation with all the electrons."}, "notes": ["Sites are numbered by element in the order of the structure's list, and are given only where an element's atoms differ by 0.05 e or more.", "A Bader charge is not an oxidation state: in a salt it's usually smaller, and in an alloy it also counts how the atoms share the space.", "Our own script averages the atoms' charges, and gives any maximum of the density on a bond between two like atoms of a non-metal or metalloid to those atoms.", "Electrons between the atoms, as in an electride, count as an atom's unless the density has a maximum there.", "The values leave out spin–orbit coupling."], "values": {"mean_charges_e": {"Pd": -0.01, "Au": -0.05, "Ga": 0.72}, "charges_of_unlike_sites_e": {"Au1": -0.03, "Au2": -0.01, "Au3": -0.04, "Au4": -0.01, "Au5": -0.14, "Au6": 0.0, "Au7": -0.07}, "mean_basin_volumes_Å3": {"Pd": 15.9, "Au": 17.7, "Ga": 13.0}}, "structure": {"cell": {"a": 9.617, "b": 5.734, "c": 10.012}, "sites": [["Pd", "2a", 0, 0, 0], ["Au", "2b", 0.5, 0, 0.1625], ["Au", "2b", 0.5, 0, 0.6622], ["Au", "4c", 0.2479, 0, 0.3307], ["Au", "4c", 0.2498, 0, 0.8312], ["Au", "4d", 0, 0.2492, 0.252], ["Au", "4e", 0.5, 0.2491, 0.4138], ["Au", "8f", 0.2433, 0.2488, 0.5793], ["Ga", "2a", 0, 0, 0.5014]], "relaxed_in": "r²SCAN", "starting_structure": "a calculated one from the Alexandria database"}, "ground_state": {"method": "r²SCAN", "program": "our DFT code", "energy_above_hull_meV_per_atom": 35, "magnetic_order": "none"}, "run_times": {"this_property": ["Our DFT code, r²SCAN single point with Bader charges (16 atoms, 864 k-points): 85 s on 16 vCPUs (Intel Xeon)."]}}